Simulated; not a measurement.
{"formula": "BaGa3Cr9O19", "space_group": "P6_3mc", "property": "electric field gradients and quadrupole couplings", "method": {"name": "r²SCAN+U (U = 1 eV on Cr)", "program": "dft", "known_error": "In our tests on 74 crystals, none a known magnet or with a U, 83 quadrupole couplings lay typically 10% from the measured ones, but small ones can be far off, and in four salts with nearly degenerate d orbitals Fe's Mössbauer splittings were mostly 1.6 to 3 times too large."}, "notes": ["The gradients are for atoms at rest. Vzz is the tensor's principal value of largest size. A coupling is the size of eQVzz/h, for the isotope's tabulated quadrupole moment Q (Stone, IAEA, INDC(NDS)-0833, 2021). A site's number counts its element's sites in the structure's order.", "The remaining notes are on the crystal's structure and ground state.", "In our tests on oxides, the gap in r²SCAN with a U missed measured ones by 0.5 eV on average, and was about as often too wide as too narrow.", "r²SCAN+U can choose the wrong magnetic order, or give one to a crystal that really has none."], "caution": "Some of these results are doubtful; see the notes after them.", "values": {"sites": {"Ba": {"Vzz_1e21_V_per_m2": -4.94, "asymmetry": 0.03, "isotope": "137Ba", "quadrupole_coupling_size_MHz": 28.2, "highest_NQR_line_MHz": 14.1}, "Ga1": {"Vzz_1e21_V_per_m2": 13.0, "asymmetry": 0.01, "Vzz_axis": "along c (towards a neighbouring O)", "isotope": "69Ga", "quadrupole_coupling_size_MHz": 53.6, "highest_NQR_line_MHz": 26.8}, "Ga2": {"Vzz_1e21_V_per_m2": 3.14, "asymmetry": 0.05, "Vzz_axis": "along c (towards a neighbouring O)", "isotope": "69Ga", "quadrupole_coupling_size_MHz": 13.0, "highest_NQR_line_MHz": 6.5}, "Ga3": {"Vzz_1e21_V_per_m2": 1.15, "asymmetry": 0.12, "Vzz_axis": "towards a neighbouring O", "isotope": "69Ga", "quadrupole_coupling_size_MHz": 4.77, "highest_NQR_line_MHz": 2.39}, "Cr1": {"Vzz_1e21_V_per_m2": -0.33, "asymmetry": 0.96, "isotope": "53Cr", "quadrupole_coupling_size_MHz": 1.21, "highest_NQR_line_MHz": 0.689}, "Cr2": {"Vzz_1e21_V_per_m2": 0.4, "asymmetry": 0.14, "isotope": "53Cr", "quadrupole_coupling_size_MHz": 1.45, "highest_NQR_line_MHz": 0.728}, "Cr3": {"Vzz_1e21_V_per_m2": 0.54, "asymmetry": 0.18, "isotope": "53Cr", "quadrupole_coupling_size_MHz": 1.98, "highest_NQR_line_MHz": 0.994}, "Cr4": {"Vzz_1e21_V_per_m2": 0.81, "asymmetry": 0.16, "isotope": "53Cr", "quadrupole_coupling_size_MHz": 2.93, "highest_NQR_line_MHz": 1.47}, "Cr5": {"Vzz_1e21_V_per_m2": 2.43, "asymmetry": 0.05, "isotope": "53Cr", "quadrupole_coupling_size_MHz": 8.83, "highest_NQR_line_MHz": 4.42}, "O1": {"Vzz_1e21_V_per_m2": 2.03, "asymmetry": 0.07, "isotope": "17O", "quadrupole_coupling_size_MHz": 1.26, "highest_NQR_line_MHz": 0.377}, "O2": {"Vzz_1e21_V_per_m2": -1.24, "asymmetry": 0.09, "isotope": "17O", "quadrupole_coupling_size_MHz": 0.769, "highest_NQR_line_MHz": 0.23}, "O3": {"Vzz_1e21_V_per_m2": 6.07, "asymmetry": 0.02, "isotope": "17O", "quadrupole_coupling_size_MHz": 3.76, "highest_NQR_line_MHz": 1.13}, "O4": {"Vzz_1e21_V_per_m2": 6.68, "asymmetry": 0.01, "isotope": "17O", "quadrupole_coupling_size_MHz": 4.14, "highest_NQR_line_MHz": 1.24}, "O5": {"Vzz_1e21_V_per_m2": 6.05, "asymmetry": 0.19, "isotope": "17O", "quadrupole_coupling_size_MHz": 3.75, "highest_NQR_line_MHz": 1.12}, "O6": {"Vzz_1e21_V_per_m2": 6.18, "asymmetry": 0.26, "isotope": "17O", "quadrupole_coupling_size_MHz": 3.83, "highest_NQR_line_MHz": 1.13}, "O7": {"Vzz_1e21_V_per_m2": 8.42, "asymmetry": 0.6, "isotope": "17O", "quadrupole_coupling_size_MHz": 5.21, "highest_NQR_line_MHz": 1.47}, "O8": {"Vzz_1e21_V_per_m2": -6.69, "asymmetry": 0.19, "isotope": "17O", "quadrupole_coupling_size_MHz": 4.14, "highest_NQR_line_MHz": 1.23}, "O9": {"Vzz_1e21_V_per_m2": -6.59, "asymmetry": 0.25, "isotope": "17O", "quadrupole_coupling_size_MHz": 4.08, "highest_NQR_line_MHz": 1.21}}}, "structure": {"cell": {"a": 5.815, "c": 22.897}, "sites": [["Ba", "2b", "1/3", "2/3", 0.0006], ["Ga", "2a", 0, 0, 0.0114], ["Ga", "2b", "1/3", "2/3", 0.2803], ["Ga", "2b", "1/3", "2/3", 0.7249], ["Cr", "2a", 0, 0, 0.2522], ["Cr", "2b", "1/3", "2/3", 0.444], ["Cr", "2b", "1/3", "2/3", 0.5609], ["Cr", "6c", 0.1675, 0.8325, 0.8588], ["Cr", "6c", 0.1687, 0.8313, 0.146], ["O", "2a", 0, 0, 0.101], ["O", "2a", 0, 0, 0.4014], ["O", "2b", "1/3", "2/3", 0.1976], ["O", "2b", "1/3", "2/3", 0.8068], ["O", "6c", 0.1569, 0.8431, 0.7], ["O", "6c", 0.1569, 0.8431, 0.304], ["O", "6c", 0.1816, 0.8184, 0.5033], ["O", "6c", 0.4957, 0.5043, 0.1035], ["O", "6c", 0.4968, 0.5032, 0.9012]], "relaxed_in": "r²SCAN+U (U = 1 eV on Cr)", "starting_structure": "a guess, made by putting other elements into another crystal's structure, and relaxing or resizing it with learned potentials"}, "ground_state": {"method": "r²SCAN+U", "program": "dft", "energy_above_hull_meV_per_atom": 0, "magnetic_order": "antiferromagnetic"}, "notes_on_the_results": {"notes": ["By Löwdin's projections, Ga1's p orbital along the axis of Vzz holds 0.41 electrons, and the two across it 0.46 each on average; Ga2's p orbital along the axis of Vzz holds 0.42 electrons, and the two across it 0.43 each on average; Ga3's p orbital along the axis of Vzz holds 0.42 electrons, and the two across it 0.43 each on average. These counts move charge from anions to cations, so they compare only between sites with like neighbours, and to about 0.03 electron. In our tests an imbalance of under 0.2 electron followed the gradient poorly.", "The gradients are those of the magnetic state, whose order, uneven filling of the orbitals or slight distortion can give a site a gradient or an asymmetry that the structure's symmetry forbids. Where it makes a site's atoms differ, the largest is given. Vzz runs from −0.51 to +0.81 at Cr4, from +2.19 to +2.43 at Cr5, from −6.69 to −6.07 at O8 and from −6.59 to −5.99 at O9. An NQR line leaves out the hyperfine field of that order, which would split it.", "Where the asymmetry is near 1, Vzz's sign and axis say little.", "The remaining notes are on the crystal's structure and ground state.", "In its magnetic order, a distortion strains the crystal by up to 0.2% and shifts atoms by up to 0.02 Å, which is averaged out in the structure that is given."]}, "run_times": {"this_property": ["r²SCAN+U single point with electric field gradients (128 atoms, 30 k-points, spin-polarised): 28 min on 32 vCPUs (Intel Xeon).", "r²SCAN+U single point (128 atoms, 30 k-points, spin-polarised): 28 min on 32 vCPUs (Intel Xeon).", "Together these used 30 vCPU-hours."]}}